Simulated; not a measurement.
{"formula": "SrCdZnO3", "space_group": "P2_1/m", "property": "Bader charges", "method": {"name": "r²SCAN, with Bader's analysis of the density", "program": "our DFT code", "known_error": "In our tests on over 100 crystals, our DFT code's and VASP's mean charges of an element differed by 0.01 e in the median, and by about 0.3 e at most, in perchlorates, where our DFT code's match a calculation with all the electrons."}, "notes": ["A Bader charge is not an oxidation state: in a salt it's usually smaller, and in an alloy it also counts how the atoms share the space.", "Our own script averages the atoms' charges, and gives any maximum of the density on a bond between two like atoms of a non-metal or metalloid to those atoms.", "The remaining notes are on the crystal's structure and ground state.", "The gap of an oxide of Zn, Cd, In or tetravalent Sn in r²SCAN is often half the real one."], "values": {"mean_charges_e": {"Sr": 1.58, "Cd": 1.23, "Zn": 1.2, "O": -1.34}, "mean_basin_volumes_Å3": {"Sr": 15.7, "Cd": 14.6, "Zn": 10.4, "O": 13.4}}, "structure": {"cell": {"a": 5.785, "b": 3.316, "c": 8.442, "beta": 94.64}, "sites": [["Sr", "2e", 0.2003, 0.25, 0.1849], ["Cd", "2e", 0.7444, 0.25, 0.4526], ["Zn", "2e", 0.2935, 0.25, 0.8356], ["O", "2e", 0.0261, 0.25, 0.661], ["O", "2e", 0.5165, 0.25, 0.6698], ["O", "2e", 0.7566, 0.25, 0.0456]], "relaxed_in": "r²SCAN", "starting_structure": "a calculated one from the Alexandria database"}, "ground_state": {"method": "r²SCAN", "program": "our DFT code", "energy_above_hull_meV_per_atom": 42, "magnetic_order": "none"}, "run_times": {"this_property": ["Our DFT code, r²SCAN single point with Bader charges (12 atoms, 240 k-points): 30 s on 4 vCPUs (Intel Xeon)."]}}